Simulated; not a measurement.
{"formula": "Pt2Cu3Au2", "space_group": "C2/m", "property": "electric field gradients and quadrupole couplings", "method": {"name": "r²SCAN", "program": "dft", "known_error": "These runs use's own PAW data, which differ from the ground state's."}, "notes": ["The gradients are for atoms at rest. Vzz is the tensor's principal value of largest size. A coupling is the size of eQVzz/h, for the isotope's tabulated quadrupole moment Q (Stone, IAEA, INDC(NDS)-0833, 2021). A site's number counts its element's sites in the structure's order.", "Spin–orbit coupling is left out, which can move the gradients at and beside Pt and Au. In our tests it moved some heavy elements' by next to nothing, and Bi's in Bi₂Se₃ by over half.", "At Pt, Cu1 and Cu2, a coarser mesh of k-points may change the gradient by up to a quarter, or by 0.04 × 10²¹ V/m² where it is small.", "We haven't compared a gradient at Pt with measurement, so the known error doesn't cover it."], "values": {"sites": {"Pt": {"Vzz_1e21_V_per_m2": -4.76, "asymmetry": 0.19}, "Cu1": {"Vzz_1e21_V_per_m2": -2.35, "asymmetry": 0.2, "isotope": "63Cu", "quadrupole_coupling_size_MHz": 12.5, "highest_NQR_line_MHz": 6.3}, "Cu2": {"Vzz_1e21_V_per_m2": -1.25, "asymmetry": 0.23, "isotope": "63Cu", "quadrupole_coupling_size_MHz": 6.64, "highest_NQR_line_MHz": 3.35}, "Au": {"Vzz_1e21_V_per_m2": 8.17, "asymmetry": 0.61, "Vzz_axis": "at 34° to its shortest bond (to Cu)", "isotope": "197Au", "quadrupole_coupling_size_MHz": 108, "highest_NQR_line_MHz": 57.3}}}, "structure": {"cell": {"a": 11.718, "b": 2.797, "c": 6.709, "beta": 113.17}, "sites": [["Pt", "4i", 0.132, 0, 0.4259], ["Cu", "2a", 0, 0, 0], ["Cu", "4i", 0.4295, 0, 0.2905], ["Au", "4i", 0.2915, 0, 0.8618]], "relaxed_in": "r²SCAN", "starting_structure": "a calculated one from the Alexandria database"}, "ground_state": {"method": "r²SCAN", "program": "dft", "energy_above_hull_meV_per_atom": 68, "magnetic_order": "none"}, "notes_on_the_results": {"notes": ["By Löwdin's projections in the DFT code, Au's d orbitals hold 9.73 electrons, and dxy + dx²−y² − (dxz + dyz)/2 − dz² is −0.01, with z along the axis of Vzz. These counts move charge from anions to cations, so they compare only between sites with like neighbours, and to about 0.03 electron. A positive imbalance makes Vzz more positive, but uneven p orbitals, which aren't counted, often outweigh it.", "The gradient at Pt is what is left of large parts that cancel.", "The gradient at Au is less sure than the known error says. Those of linear gold(I) were 11 to 38% too small, and those of square-planar gold(III) up to 1.9 mm/s off, most of all where the measured one is near zero."]}, "run_times": {"this_property": ["r²SCAN single point with electric field gradients (7 atoms, 3,900 k-points): 74 s on 16 vCPUs (Intel Xeon).", "r²SCAN single point with electric field gradients on a coarser k-mesh as a check (7 atoms, 1,920 k-points): 83 s on 4 vCPUs (Intel Xeon).", "r²SCAN single point (7 atoms, 864 k-points): 51 s on 4 vCPUs (AMD EPYC).", "Together these used 29 vCPU-minutes."]}}